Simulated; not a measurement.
{"formula": "Ag6Au2Ga", "space_group": "C2/m", "property": "orbital make-up of the electronic states", "method": {"name": "r²SCAN, with Löwdin's projections of the states", "program": "our DFT code", "known_error": "In our tests on 61 crystals, our DFT code and VASP agreed within 0.05 eV on a centre and 1 point on a share nine times in ten, but another choice of orbitals often changes a share by 10 to 60% of itself, and typically moves a centre by 0.1 eV, or by 0.3 for an early metal's d and 0.7 for a metal's p."}, "notes": ["Our DFT code projects the states on free atoms' orbitals, made orthogonal by Löwdin's method, and our own script averages over energy, so counts and shares are approximate.", "A shell's centre is the mean energy of the middle 80% of its filled states, over all its element's atoms, and its marks are the means around their 10% and 90% points. Its count includes its share of the bonds, so a formally empty shell has one too.", "Energies are from the Fermi level, and states are counted down to −12 eV, or −17 for Ga 4s and Ga 4p. A shell may have gaps between its marks, so its centre is a mean and needn't be a level. Weight in a distant band can pull a mark far out, and the centre too.", "Densities of states are of both spins, and are converged to about 5%, except beside narrow peaks and in dips. Those at the Fermi level are averaged over about 0.1 eV, so beside a steep edge they take in its tail.", "These states are calculated without spin–orbit coupling, which would split Au 5d."], "caution": "Some of these results are doubtful; see the notes after them.", "structure": {"cell": {"a": 7.403, "b": 14.31, "c": 2.991, "beta": 99.93}, "sites": [["Ag", "4i", 0.3317, 0, 0.1761], ["Ag", "8j", 0.1615, 0.3303, 0.3175], ["Au", "4g", 0, 0.1528, 0], ["Ga", "2c", 0, 0, 0.5]], "relaxed_in": "r²SCAN", "starting_structure": "a calculated one from the Alexandria database"}, "values": {"filled_shells": {"Ag 4d": {"electrons_per_atom": 9.9, "centre_eV": -4.75, "lower_mark_eV": -6.2, "upper_mark_eV": -3.4}, "Au 5d": {"electrons_per_atom": 9.7, "centre_eV": -4.69, "lower_mark_eV": -6.3, "upper_mark_eV": -3.0}, "Ga 4s": {"electrons_per_atom": 1.4, "centre_eV": -6.75, "lower_mark_eV": -9.7, "upper_mark_eV": -1.1}, "Ga 4p": {"electrons_per_atom": 2.5, "centre_eV": -4.03, "lower_mark_eV": -7.6, "upper_mark_eV": -0.6}}, "states_at_the_fermi_level_per_eV_per_atom": 0.27, "mean_states_per_eV_per_atom_in_ranges_from_the_fermi_level": {"−1.5 to 0 eV": 0.28, "−0.3 to 0 eV": 0.27, "0 to 0.3 eV": 0.26, "0 to 1.5 eV": 0.24}, "shares_at_the_fermi_level_percent": {"Ga 4p": 17, "Ag 4d": 10, "Au 5d": 7, "Ga 4s": 6, "the rest": 60}, "states_at_the_fermi_level_per_eV_per_atom_of_its_element": {"Ag 4d": 0.04, "Au 5d": 0.09, "Ga 4s": 0.14, "Ga 4p": 0.42}}, "ground_state": {"method": "r²SCAN", "program": "our DFT code", "energy_above_hull_meV_per_atom": 61, "magnetic_order": "none"}, "repeats": [{"of": "the analysis of the shells", "report": ["Our own script projected VASP's r²SCAN states of our DFT code's structure on free atoms' orbitals, made orthogonal by Löwdin's method, so counts and shares are approximate.", "Filled states per atom, of the shells that this analysis covers, with their centre, and in brackets their mean energies around the 10% and the 90% mark: Ag 4d, 9.9 electrons at −4.74 eV (−6.15 to −3.36); Au 5d, 9.7 electrons at −4.71 eV (−6.28 to −3.07); Ga 4s, 1.4 electrons at −6.71 eV (−9.73 to −1.11); Ga 4p, 2.6 electrons at −4.03 eV (−7.61 to −0.57).", "Energies are from the Fermi level, and states are counted down to −12 eV, or −17 for Ga 4s and Ga 4p. A shell may have gaps between its marks, and a little weight in a distant band can pull either one far out."]}, {"of": "the analysis of the Fermi level", "report": ["Our own script projected VASP's r²SCAN states of our DFT code's structure on free atoms' orbitals, made orthogonal by Löwdin's method, so counts and shares are approximate.", "States at the Fermi level, per eV and per atom of each element: Ag 4d 0.039, Au 5d 0.085, Ga 4s 0.143 and Ga 4p 0.421. So the states there are 10% Ag 4d, 7% Au 5d, 6% Ga 4s, 18% Ga 4p and 59% in other orbitals.", "All the states, of both spins, per eV and atom: 0.265 at the Fermi level. Below it they average 0.268 over 0.3 eV and 0.276 over 1.5 eV, and above it 0.257 and 0.242.", "Within 1.5 eV of the Fermi level, and averaged over about 0.1 eV, that density is highest (0.30) at −0.75 eV. It is lowest (0.21) at the upper end of that range."]}], "notes_on_the_results": {"notes": ["Within 1.5 eV of the Fermi level the density of states, per eV and atom and averaged over about 0.1 eV, is highest (0.30) at −0.75 eV. Within 1.5 eV of the Fermi level it is lowest (0.21) at the upper end of that range.", "The rest of the states lies in shells that aren't named, such as most elements' outer s, or in no orbital, as between the atoms. At the Fermi level it is so large that the named shells are a poor description. Most metals' empty p shells aren't projected on, so their neighbours' counts and shares take in part of that weight.", "The remaining notes are on the crystal's structure and ground state.", "The crystal's relaxation moved far from the starting structure."]}, "run_times": {"this_property": ["Our DFT code, r²SCAN single point with density of states (9 atoms, 432 k-points, 2,200-point k-mesh for the density of states): 75 s on 16 vCPUs (Intel Xeon)."]}}